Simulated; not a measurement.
{"formula": "Na4Cu2S3", "space_group": "I4_1/a", "property": "relaxed structure and formation energy", "method": {"name": "r²SCAN", "program": "dft", "known_error": "On compounds other than oxides and halides in our tests, it missed measured formation enthalpies by 0.06 eV per atom and volumes by 1.6% on average. Its competing phases and elements may have used any of our builds. Put on one zero, their energies agreed within 0.13 meV per atom in nine of ten, but about one magnetic run in fifty ended in another state."}, "notes": ["A learned potential took the relaxation's first steps, and DFT finished it. No distortion of lower symmetry was looked for, except any that an order of spins or orbitals brings, so the crystal may be unstable against one.", "The hull is built from a list of measured and predicted phases of these elements, in the same method. Most of those were relaxed by a learned potential and then loosely by DFT, which in a few left the potential's cell as it was.", "In our tests the cohesive energies of 22 transition metals missed by 0.4 eV per atom on average, and a compound carries its elements' errors in proportion.", "A label such as Na1 counts that element's sites, in the structure's order.", "The formation energy is relative to bcc Na, fcc Cu and orthorhombic S₈.", "Our list of phases has no other structure of this formula, so none was compared.", "r²SCAN puts Cu's and Ag's filled d levels too high, so such a compound's gap is typically 0.6 to 1.1 eV too narrow, and can close."], "values": {"formation_energy_eV_per_atom": -0.962, "energy_above_hull_meV_per_atom": 2, "cohesive_energy_eV_per_atom": 3.29, "band_gap_eV": 2.5, "gap_is_direct": true, "least_direct_gap_eV": 2.5, "density_g_per_cm3": 2.58, "volume_Å3_per_atom": 22.5, "magnetic_order": "none", "dimensions_of_bonding": 3, "is_polar": false, "nearest_neighbours_Å": {"Cu–S": 2.13, "Na–S": 2.72}, "neighbours": {"Na1": "4 S at 2.72 Å [NaS₄ tetrahedron]", "Na2, Na3 and Na5": "4 S at 2.83 to 2.88 Å [NaS₄ tetrahedron, angles 97 to 122°]", "Na4, Na6 and Na7": "4 S at 2.74 to 2.83 Å [NaS₄ tetrahedron, angles 100 to 128°]", "Cu1 and Cu2": "2 S at 2.13 to 2.16 Å (176 to 178° apart) and 1 Cu at 2.59 Å", "S1 and S2": "1 Cu at 2.13 to 2.14 Å and 6 Na at 2.72 to 2.88 Å", "S3": "2 Cu at 2.14 and 2.16 Å (74° apart) and 4 Na at 2.74 to 2.85 Å [SCu₂Na₄ octahedron, angles 74 to 113°]"}, "shortest_distances_of_other_pairs_Å": {"Na–Cu": 3.11, "Na–Na": 3.31}, "lowest_mixture_of_other_formulas": [{"formula": "Na3Cu4S4", "space_group": "Pbam", "share_of_atoms": 0.489, "formation_energy_eV_per_atom": -0.756, "structure_is_from": "the Materials Project"}, {"formula": "Na2S", "space_group": "Fm-3m", "share_of_atoms": 0.467, "formation_energy_eV_per_atom": -1.274, "structure_is_from": "the Materials Project"}, {"formula": "Cu", "share_of_atoms": 0.044}], "energy_above_that_mixture_meV_per_atom": 2}, "structure": {"origin_choice": 2, "cell": {"a": 9.443, "c": 36.339}, "sites": [["Na", "4a", 0, 0.25, 0.125], ["Na", "4b", 0, 0.25, 0.625], ["Na", "8e", 0, 0.25, 0.0324], ["Na", "8e", 0, 0.25, 0.3665], ["Na", "8e", 0, 0.25, 0.4619], ["Na", "16f", 0.205, 0.0041, 0.7108], ["Na", "16f", 0.2433, 0.0003, 0.8683], ["Cu", "16f", 0.1064, 0.0975, 0.5462], ["Cu", "16f", 0.1197, 0.4085, 0.9562], ["S", "16f", 0.0133, 0.486, 0.0824], ["S", "16f", 0.0169, 0.0124, 0.4136], ["S", "16f", 0.055, 0.4915, 0.7444]], "relaxed_in": "r²SCAN", "before_relaxation": {"source": "a calculated one from the Materials Project", "space_group": "I4_1/a", "origin_choice": 2, "cell": {"a": 9.521, "c": 36.546}, "sites": [["Na", "4a", 0, 0.25, 0.125], ["Na", "4b", 0, 0.25, 0.625], ["Na", "8e", 0, 0.25, 0.0331], ["Na", "8e", 0, 0.25, 0.3669], ["Na", "8e", 0, 0.25, 0.4619], ["Na", "16f", 0.2051, 0.0035, 0.7109], ["Na", "16f", 0.2442, 0.001, 0.8682], ["Cu", "16f", 0.1064, 0.0987, 0.5459], ["Cu", "16f", 0.1179, 0.4067, 0.9562], ["S", "16f", 0.0133, 0.4865, 0.0826], ["S", "16f", 0.0168, 0.0122, 0.4139], ["S", "16f", 0.0543, 0.4926, 0.7445]]}}, "notes_on_the_results": {"notes": ["Through its 4 S, each Na shares edges with 3 to 6 Na, and corners with 8 to 12 Na (Na–S–Na 92 to 171°). That count leaves out Cu.", "The relaxed crystal is itself among the listed phases, one from the Materials Project, and the Materials Project or the COD lists a sample in its space group.", "No moments survive from a start with parallel spins.", "The band gap is direct, at Γ."]}, "run_times": {"relaxation_and_ground_state": ["The learned potential PET-MAD, first guess at the structure, which DFT may not use (72 atoms): 15 s on 4 vCPUs (Intel Xeon).", "r²SCAN single point (72 atoms, 9 k-points, spin-polarised): 53 s on 4 vCPUs (Intel Xeon 6975P-C).", "r²SCAN single point (72 atoms, 25 k-points): 4 s on one H100 GPU.", "r²SCAN relaxation (72 atoms, 9 k-points, 4 steps): 20 s on 16 vCPUs (Intel Xeon).", "r²SCAN single point with band energies (72 atoms, 9 k-points, bands at 20 k-points): 2.1 min on 16 vCPUs (Intel Xeon).", "r²SCAN single point with band energies (72 atoms, 9 k-points, bands at 3 k-points): 51 s on 4 vCPUs (Intel Xeon 6975P-C).", "Together these used 46 vCPU-minutes and 4 s of an H100."]}}